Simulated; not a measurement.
{"formula": "Cs2CuAmCl6", "space_group": "Fm-3m", "property": "optical response and colour of a metal", "method": {"name": "r²SCAN+rVV10", "program": "dft", "known_error": "In our tests on 21 metals, its reflectance near 633 nm missed the measured one by 4 percentage points in the median, but by 19 to 28 in copper, TiN and AuAl₂, and in an earlier test by 38 in VN."}, "notes": ["The spectrum is that of independent particles, without local fields or spin–orbit coupling. The free electrons' damping isn't calculated, but taken as 0.1 eV. The transitions between bands are smeared by 0.1 eV, and their lifetimes, which would smooth peaks and dips, are left out.", "A reflectance is a flat surface's at normal incidence, and the colour is that of its mirror reflection in daylight. They and ε are means over polarisations. The film is free-standing and has that mean ε, and the sunlight is AM1.5G. The sphere is far smaller than the wavelength, and a value for a range is a mean over photon energy.", "These are the figures of the magnetic order that is given, and can change much with that order. The plasma energy and colour can be far off if the moments are false. Correlation, which makes the electrons of a narrow f band heavier, is left out, so the real plasma energies are probably lower. Its magnetic order, with its orbitals, has less symmetry than the structure, and so adds to any difference between polarisations. Domains, or warmth, would average that part out. r²SCAN+rVV10 misplaces the f levels of Am, so the transitions from or to them are unreliable.", "The lowest plasmon is taken as the first energy at which ε₁ rises through zero with an ε₂ under 2, or under 5 if that zero is sharp. The strongest peak of energy loss can lie far higher.", "The remaining notes are on the crystal's structure and ground state.", "Nearly all the compounds of Am from which the hull is built are copies of like elements' compounds, so a missing competing phase is likelier than usual.", "r²SCAN binds monovalent Cu in halides too weakly against divalent Cu and the metal, by 0.3 to 0.5 eV for each Cu atom in our tests against measurement. So it makes the real CuCl, CuBr and CuI unstable, and halides with less Cu too stable.", "A partly filled 5f shell has several states in r²SCAN, and a calculation can end in one that is up to 0.1 eV per atom above the lowest, with another gap and another ranking of the magnetic orders. In our tests against measurement, r²SCAN bound trivalent americium too weakly, by about 0.8 eV for each Am atom, and tetravalent by 0.4. So it can make americium divalent where it really isn't.", "The ground state's moments on americium are the spins alone, without the orbital moments that spin–orbit coupling brings. In trivalent americium, the usual kind, the orbital moment cancels the spin, so americium may really have no moment.", "r²SCAN puts the filled 5f levels of americium too high and the empty ones too low, which can close a gap, and then makes its magnetic order unreliable.", "Without a U, r²SCAN+rVV10 can turn an insulating oxide or halide with moments into a metal.", "r²SCAN+rVV10 can give a metal moments that are too large, or that the real one lacks, and can choose the wrong order."], "caution": "The crystal's structure or ground state is in some doubt; see the notes after the results.", "values": {"unscreened_plasma_energy_of_free_electrons_eV": 0.93, "lowest_plasmon_eV": 0.91, "interband_onset_eV": null, "width_of_clear_window_above_plasmon_eV": 3.07, "reflectance_percent": {"450 nm": 10, "550 nm": 9, "633 nm": 8, "650 nm": 7}, "permittivity_at_633_nm": {"ε1": 3.1, "ε2": 0.01}, "interband_ε2": {"0.5 eV": 6.0, "0.75 eV": 2.6, "1 eV": 0.25, "1.25 eV": 0.16, "1.5 eV": 0.11, "2 eV": 0.0, "3 eV": 0.07, "5 eV": 0.7}, "colour_CIELAB": {"L*": 35, "a*": -1, "b*": -5, "C*": 5}, "sunlight_absorbed_by_an_opaque_piece_percent": 89, "daylight_through_a_10_nm_film_percent": 98, "width_of_hyperbolic_range_eV": null, "absorption_of_a_small_sphere_in_water_um2_per_um3": {"400 to 700 nm": 0.18, "700 to 1350 nm": 0.92}, "mean_interband_ε2_from_800_to_2500_nm": 1.6}, "structure": {"cell": {"a": 10.426}, "sites": [["Cs", "8c", 0.25, 0.25, 0.25], ["Cu", "4a", 0, 0, 0], ["Am", "4b", 0.5, 0.5, 0.5], ["Cl", "24e", 0.2391, 0, 0]], "relaxed_in": "r²SCAN+rVV10", "starting_structure": "a guess, made by putting other elements into another crystal's structure, with its cell estimated from like compounds, by learned potentials and a fit to DFT's volumes"}, "ground_state": {"method": "r²SCAN+rVV10", "program": "dft", "energy_above_hull_meV_per_atom": 11, "magnetic_order": "ferromagnetic"}, "notes_on_the_results": {"notes": ["The mean ε₁ first rises through zero at 0.42 eV, but with an ε₂ of 6.8 that is too damped to count as a plasmon. The lowest zero that is sharp, or has little loss, is the plasmon at 0.91 eV.", "Up to 8 eV, the mean ε₂ of the transitions between bands has a local peak of 1.9 at 4.4 eV. It is already over 1 at 0.3 eV, the lowest energy that is looked at, so no onset is given. But it falls under 1 higher up. Counting only energies below 5 eV, it stays there longest from 0.84 eV, and that stretch ends at 3.98 eV. It stays under 1 from the plasmon up to 3.98 eV, which is a clear window of 3.07 eV.", "Between 0.5 and 5 eV, a small sphere of it in water absorbs with its most prominent peak at 0.77 eV, where its cross-section for each volume is 24 μm² per μm³ and ε is −2.6 + 2.4i for the polarisation that absorbs most. The sphere's plasmon needs ε₁ near −3.5 and a small ε₂.", "From 0.37 eV to 0.45 eV, ε₁ is negative for one polarisation and positive for another. But to count as hyperbolic it has to be larger in size than ε₂ in both, and no such range is 0.05 eV wide. Within that stretch it comes nearest at 0.41 eV, where ε is −0.56 + 6.4i at 35° from a and 0.64 + 7.8i at 55° from a.", "The order of its spins splits polarisations that the structure makes alike, so its contrast between polarisations and any hyperbolic range may owe something to that order, and aren't given as values.", "The remaining notes are on the crystal's structure and ground state.", "A distortion to a lower symmetry strains the crystal by up to 0.7% and shifts atoms by up to 0.02 Å, which is averaged out in the structure that is given."]}, "run_times": {"this_property": ["r²SCAN+rVV10 single point with independent-particle optics (10 atoms, 7×7×7 k-mesh, 90 empty bands, k·p interpolation between the k-points, spin-polarised): 19 min on 16 vCPUs (Intel Xeon)."]}}